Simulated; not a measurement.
{"formula": "Ba10In2N3", "space_group": "C2/m", "property": "magnetic ground state among collinear orders", "method": {"name": "r²SCAN+rVV10", "program": "dft", "known_error": "On metals with no moment on V to Ni or in an f shell in our tests, it told rightly whether a magnet has a net moment or is an antiferromagnet in 4 of 7, gave moments to 7 of 18 that have no magnetic order, and made weak magnets' moments several times too large. Its competing phases and elements may have used any of our builds. Put on one zero, their energies agreed within 0.13 meV per atom in nine of ten, but about one magnetic run in fifty ended in another state."}, "notes": ["The moments are spins alone, and a site's is that within a sphere whose radius is about 0.4 of its atom's shortest bond.", "A label such as Ba3 counts that element's sites, in the structure's order.", "The polarisation is averaged over about 0.1 eV.", "r²SCAN+rVV10 can give a metal moments that are too large, or that the real one lacks, and can choose the wrong order."], "caution": "Some of these results are doubtful; see the notes after them.", "structure": {"cell": {"a": 25.662, "b": 7.975, "c": 11.191, "beta": 112.2}, "sites": [["Ba", "4e", 0.25, 0.25, 0], ["Ba", "4h", 0, 0.226, 0.5], ["Ba", "4i", 0.0247, 0, 0.1847], ["Ba", "4i", 0.1386, 0, 0.7498], ["Ba", "4i", 0.2318, 0, 0.267], ["Ba", "4i", 0.4788, 0, 0.8234], ["Ba", "8j", 0.1133, 0.261, 0.0232], ["Ba", "8j", 0.1493, 0.236, 0.477], ["In", "4i", 0.2756, 0, 0.7127], ["In", "4i", 0.3798, 0, 0.266], ["N", "4g", 0, 0.2639, 0], ["N", "4i", 0.0741, 0, 0.4599], ["N", "4i", 0.1743, 0, 0.0169]], "relaxed_in": "r²SCAN+rVV10", "starting_structure": "a calculated one from the Alexandria database"}, "values": {"magnetic_order": "ferromagnetic", "kind_of_order_is_decided_in_this_method": false, "net_moment_μB_per_formula_unit": 1.07, "magnetisation_T": 0.024, "site_moments_μB": {"Ba3": 0.07, "In1": -0.12, "In2": -0.18}, "spin_polarisation_at_fermi_level_percent": 72, "list_of_orders": [{"order": "parallel spins", "energy_meV_per_magnetic_atom": 0}, {"order": "spins opposed in all of the In2–In2 pairs at 6.41 Å, all at 8.11 Å and none at 10.07 Å", "energy_meV_per_magnetic_atom": 7.2}, {"order": "spins opposed in all of the In2–In2 pairs at 6.41 Å, none at 8.11 Å and all at 10.07 Å", "energy_meV_per_magnetic_atom": 8.9}, {"order": "spins opposed in all of the In2–In2 pairs at 6.41 Å, half at 8.11 Å and all at 10.07 Å", "energy_meV_per_magnetic_atom": 12.7}]}, "ground_state": {"method": "r²SCAN+rVV10", "program": "dft", "energy_above_hull_meV_per_atom": 38}, "notes_on_the_results": {"notes": ["By their coarse meshes of k-points, the list's energies can be several meV off.", "The magnetic order is undecided, since the lowest states are too close to rank with confidence. One of them has opposed spins and no net moment, and the values are for another.", "This is the lowest state found from 14 collinear starts. The list's distances and energies, per In, are from rougher runs with fewer k-points, on the structure relaxed from parallel spins. With the two compared states relaxed and with the full k-points, the best other state lies 2.7 meV per In higher. Most of the moment lies outside the spheres of the atoms that count as magnetic, so these energies aren't couplings between those atoms' spins. The list leaves out further states, from +13.7 up."]}}